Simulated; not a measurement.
{"formula": "Ca2SnSb4", "space_group": "P-4m2", "property": "relaxed structure and formation energy", "method": {"name": "r²SCAN+rVV10", "program": "dft"}, "notes": ["A learned potential took the relaxation's first steps, and DFT finished it. No distortion of lower symmetry was looked for, except any that an order of spins or orbitals brings, so the crystal may be unstable against one.", "The values with spin–orbit coupling rest on a further run, with no atom moved. All the others leave it out.", "The hull is built from a list of measured and predicted phases of these elements, in the same method. Most of those were relaxed by a learned potential and then loosely by DFT, which in a few left the potential's cell as it was.", "The states at the Fermi level are averaged over about 0.1 eV.", "A label such as Sb1 counts that element's sites, in the structure's order.", "The formation energy is relative to fcc Ca, grey Sn and rhombohedral Sb.", "Our list of phases has no other structure of this formula, so none was compared."], "structure": {"cell": {"a": 4.324, "c": 11.179}, "sites": [["Ca", "2g", 0, 0.5, 0.2752], ["Sn", "1a", 0, 0, 0], ["Sb", "1c", 0.5, 0.5, 0.5], ["Sb", "1d", 0, 0, 0.5], ["Sb", "2g", 0, 0.5, 0.8317]], "relaxed_in": "r²SCAN+rVV10", "before_relaxation": {"source": "a calculated one from the Alexandria database", "space_group": "P-4m2", "cell": {"a": 4.371, "c": 11.248}, "sites": [["Ca", "2g", 0, 0.5, 0.2739], ["Sn", "1a", 0, 0, 0], ["Sb", "1c", 0.5, 0.5, 0.5], ["Sb", "1d", 0, 0, 0.5], ["Sb", "2g", 0, 0.5, 0.8278]]}}, "values": {"formation_energy_eV_per_atom": -0.583, "energy_above_hull_meV_per_atom": 53, "cohesive_energy_eV_per_atom": 3.31, "band_gap_eV": 0.0, "states_at_fermi_level_per_eV_per_atom": 0.31, "unenhanced_sommerfeld_coefficient_mJ_per_K2_per_mol_of_atoms": 0.74, "density_g_per_cm3": 5.45, "volume_Å3_per_atom": 29.86, "magnetic_order": "none", "formation_energy_with_spin_orbit_eV_per_atom": -0.585, "band_gap_with_spin_orbit_eV": 0.0, "states_at_fermi_level_with_spin_orbit_per_eV_per_atom": 0.33, "dimensions_of_bonding": 3, "is_polar": false, "nearest_neighbours_Å": {"Sn–Sb": 2.87, "Sb–Sb": 3.06, "Ca–Sb": 3.28}, "neighbours": {"Ca": "8 Sb (4 at 3.28 and 4 at 3.31 Å) and 2 Sn at 3.76 Å", "Sn": "4 Sb at 2.87 Å and 4 Ca at 3.76 Å", "Sb1": "4 Sb at 3.06 Å and 4 Ca at 3.31 Å", "Sb2": "4 Sb at 3.06 Å and 4 Ca at 3.31 Å", "Sb3": "2 Sn at 2.87 Å (98° apart) and 4 Ca at 3.28 Å"}, "lowest_mixture_of_other_formulas": [{"formula": "CaSb2", "space_group": "P2_1/m", "share_of_atoms": 0.643, "formation_energy_eV_per_atom": -0.732}, {"formula": "CaSn2Sb2", "space_group": "R-3m", "share_of_atoms": 0.357, "formation_energy_eV_per_atom": -0.464, "structure_is_from": "Alexandria"}], "energy_above_that_mixture_meV_per_atom": 53}, "notes_on_the_results": {"notes": ["No moments survive from a start with parallel spins. The first, coarse run had moments, which died in the relaxation."], "on_the_method": {"known_error": "On compounds with a large volume per atom in our tests, it missed measured formation enthalpies by 0.06 eV per atom and volumes by 1.7% on average. Its competing phases and elements may have used any of our builds. Put on one zero, their energies agreed within 0.13 meV per atom in nine of ten, but about one magnetic run in fifty ended in another state."}}, "run_times": {"relaxation_and_ground_state": ["The learned potential PET-MAD, first guess at the structure, which DFT may not use (7 atoms): 12 s on 4 vCPUs (Intel Xeon).", "r²SCAN+rVV10 single point, 4 runs (7 atoms): from 10 s (144 k-points, light settings) to 23 s (384 k-points) on 4 vCPUs (Intel Xeon), summing to 73 s.", "r²SCAN+rVV10 relaxation, 3 runs (7 atoms): from 11 s (196 k-points, spin-polarised, 6 steps) to 11 s (384 k-points, 4 steps) on 16 vCPUs (AMD EPYC), summing to 33 s.", "r²SCAN+rVV10 single point with band energies, 2 runs (7 atoms, 256 k-points): 11 s (bands at 121 k-points) and 13 s (bands at 358 k-points) on 16 vCPUs (AMD EPYC).", "r²SCAN+rVV10 single point with band energies, 2 runs (7 atoms, 256 k-points): 29 s (bands at 36 k-points) and 54 s (bands at 56 k-points) on 4 vCPUs (Intel Xeon).", "r²SCAN+rVV10 single point with density of states (7 atoms, 147 k-points, 1,176-point k-mesh for the density of states): 7 s on 16 vCPUs (AMD EPYC).", "r²SCAN+rVV10+SOC single point with density of states (7 atoms, 147 k-points, 1,176-point k-mesh for the density of states): 30 s on 16 vCPUs (AMD EPYC).", "Together these used 36 vCPU-minutes."]}}